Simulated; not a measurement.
{"reaction": "[Ag(iPr-fmd)]2 → 2 Ag(iPr-fmd)", "what": "Splitting the dimer of (N,N'-diisopropylformamidinato)silver, in the gas", "ligands": {"iPr-fmd": "N,N'-diisopropylformamidinato"}, "about": "Each species is calculated as one uncharged molecule in vacuum, in its lowest form found, whatever its form in a real solid, liquid or vapour. Molecules are chosen to fill series, and some have never been made.", "series": ["Splitting the dimer of M(iPr-fmd), in the gas", "Splitting the dimer of AgZ, in the gas"], "method": {"program": "The DFT code, in Gaussian basis sets, with all electrons and scalar relativity (X2C).", "structures": "Shapes, conformers and spins were searched with the learned potential OrbMol-v2. The lowest few of each spin were then relaxed in PBE0-D3(BJ), which also gave the harmonic vibrations. That used x2c-TZVPPall on C and H, and the energies' basis on other atoms.", "energies": "Single points on those structures, each with a search for lower electronic states, in x2c-TZVPPall (quadruple zeta from K on) with added diffuse functions, and with no counterpoise correction. Open shells are unrestricted, and so is a singlet where that lowers it. Each species has the spin that is lowest in ωB97M-V, which is the main method. ωB97M(2) is a double hybrid. Its second-order term can fail badly for a partly filled d shell, above all in the first row.", "thermal_terms": "An ideal gas at 1 bar, of rigid rotors with PBE0-D3(BJ)'s unscaled harmonic vibrations. The entropy of modes under about 100 cm⁻¹ is damped by Grimme's formula. Only one conformer counts, so entropies and free energies of floppy molecules are rough. All the methods share these terms, and the spin–orbit shift.", "charges_and_bond_orders": "Intrinsic charges and spin populations come from the DFT code's own form of intrinsic atomic orbitals, and bond orders are Wiberg–Mayer indices in similar orbitals.", "spin_orbit_coupling": "Its shift is that of self-consistent two-component PBE0, in a triple-zeta basis with spin–orbit core potentials on heavy atoms. A light degenerate radical has its first-order lowering instead, and a free F, Cl or Br atom has its hydride's shift plus that lowering (an atom's from the DFT code's built-in PBE atom)."}, "check_against_measurements": "This reaction counts as unchecked, as the check had too few cases like it. On 20 measured enthalpies of splitting dimers (halides of Li, Na, K, Al, Ga, In, Sn and Fe, and Al2Me6), ωB97M-V is off by a mean of 5 kJ/mol (3.1%), and passes the marks that were set beforehand.", "check_of_the_search": "Of 139 random reactions that were searched again, with 2.5 times the effort and other random starts, 0 of 263 species and 2 of 32 saddles came out over 4 kJ/mol lower. The largest fall in a barrier was 41 kJ/mol (13%). The reaction enthalpies moved by a mean of 0.1 kJ/mol (0.04%). That leaves out 1 whose repeat hadn't ended.", "products_less_reactants": {"enthalpy_at_298_K_kJ_per_mol": {"ωB97M-V": 337.1, "PBE0-D3(BJ)": 355.1, "r²SCAN-D4": 380.4, "ωB97M(2)": 366.5}, "agreement": "The 4 values agree on its sign. They span 43 kJ/mol, or 13% of ωB97M-V's.", "its_parts_kJ_per_mol": {"ωB97M-V electronic energy": 346.4, "spin–orbit shift": 1.4, "PBE0-D3(BJ) zero-point energy": -11.9, "heating to 298 K": 1.2}, "PBE0-D3(BJ)_entropy_at_298_K_J_per_mol_K": 226, "ωB97M-V_Gibbs_energy_at_1_bar_kJ_per_mol": {"298 K": 270, "500 K": 224, "700 K": 179}, "D3(BJ)_dispersion's_part_of_PBE0's_value_kJ_per_mol": 35.7}, "ceilings_on_the_rate": {"method": "A rough ceiling, as no path was searched: the equilibrium constant, times the rate at which the two products would rejoin if every collision of hard spheres 5 Å across did so, and at most kT/h. A barrier to rejoining, a change of spin or the need to line up makes the real rate lower, perhaps by powers of ten. It's the forward rate alone, in the high-pressure limit, so a small molecule at a reactor's pressure can be far slower, and a surface far faster. The rates aren't checked against measurements, and an error of 10 kJ/mol changes one 8-fold at 300 °C. The methods share their entropies, whose error can be tenfold too, and isn't in the spread.", "200 °C": {"log10_of_the_rate_per_s": {"ωB97M-V": -16.1, "PBE0-D3(BJ)": -18.1, "r²SCAN-D4": -20.9, "ωB97M(2)": -19.4}, "spread_across_methods_in_powers_of_ten": 4.8, "in_ωB97M-V": {"set_by": "the products' parting", "ΔH_kJ_per_mol": 335, "log10_of_the_prefactor_of_exp(−ΔH/RT)_per_s": 20.9}}, "300 °C": {"log10_of_the_rate_per_s": {"ωB97M-V": -9.7, "PBE0-D3(BJ)": -11.3, "r²SCAN-D4": -13.6, "ωB97M(2)": -12.4}, "spread_across_methods_in_powers_of_ten": 3.9, "in_ωB97M-V": {"set_by": "the products' parting", "ΔH_kJ_per_mol": 334, "log10_of_the_prefactor_of_exp(−ΔH/RT)_per_s": 20.8}}, "400 °C": {"log10_of_the_rate_per_s": {"ωB97M-V": -5.2, "PBE0-D3(BJ)": -6.6, "r²SCAN-D4": -8.5, "ωB97M(2)": -7.4}, "spread_across_methods_in_powers_of_ten": 3.4, "in_ωB97M-V": {"set_by": "the products' parting", "ΔH_kJ_per_mol": 333, "log10_of_the_prefactor_of_exp(−ΔH/RT)_per_s": 20.7}}}, "species": [{"species": "[Ag(iPr-fmd)]2", "name": "(N,N'-diisopropylformamidinato)silver dimer", "formula": "C14H30Ag2N4", "spin": "singlet", "spins_tried": ["singlet", "quintet"], "starts_relaxed": {"by the learned potential": 102, "by DFT, until clearly higher": 3}, "in_PBE0-D3(BJ)": {"bonds_to_the_centre": [{"ligand": "iPr-fmd", "count": 2, "binds": "bridging", "distances_Å": {"Ag–N": [2.093, 2.093]}, "sum_of_those_bonds'_orders": 0.76, "ligand's_intrinsic_charge_e": -0.5}], "angles_degrees": {"N–Ag–N": [169]}, "distance_between_the_centres_Å": 2.749, "bond_order_between_the_centres": 0.07, "centre's_charge_e": {"intrinsic": 0.5, "Bader": 0.47}, "dipole_moment_D": 0.0, "highest_filled_level_eV": -5.43, "orbital_gap_eV": 5.21, "zero_point_energy_kJ_per_mol": 1139.0, "entropy_at_298_K_J_per_mol_K": 722, "strongest_harmonic_infrared_bands_[cm⁻¹,km/mol]": [[1414, 400], [1676, 1655], [3021, 224], [3110, 349], [3131, 200]], "atoms_Å": "Ag 0.000 0.000 0.000; C -2.116 0.001 -5.014; C -2.054 1.213 -4.098; C -1.253 2.337 -4.737; N -1.483 0.850 -2.815; C -2.220 1.013 -1.742; N -1.886 0.756 -0.500; C -2.871 1.003 0.537; C -3.246 -0.295 1.234; C -2.346 2.025 1.535; H -2.551 0.259 -5.982; H -2.711 -0.796 -4.564; H -1.109 -0.390 -5.188; H -3.080 1.574 -3.938; H -1.676 2.624 -5.702; H -0.220 2.014 -4.902; H -1.229 3.215 -4.090; H -3.232 1.409 -1.903; H -3.777 1.415 0.072; H -3.991 -0.124 2.014; H -3.646 -1.017 0.521; H -2.362 -0.739 1.701; H -1.437 1.648 2.013; H -2.099 2.963 1.037; H -3.081 2.225 2.317; Ag 0.467 0.098 -2.707; C 2.626 0.164 2.275; C 2.537 -1.074 1.396; C 1.730 -2.168 2.078; N 1.954 -0.742 0.109; C 2.686 -0.919 -0.965; N 2.349 -0.672 -2.208; C 3.320 -0.955 -3.248; C 3.660 0.313 -4.016; C 2.797 -2.034 -4.184; H 3.068 -0.071 3.245; H 3.225 0.939 1.795; H 1.626 0.573 2.448; H 3.556 -1.452 1.234; H 2.162 -2.432 3.045; H 0.704 -1.827 2.247; H 1.687 -3.064 1.457; H 3.696 -1.319 -0.805; H 4.241 -1.327 -2.779; H 4.396 0.116 -4.798; H 4.055 1.079 -3.346; H 2.760 0.716 -4.491; H 1.871 -1.699 -4.662; H 2.578 -2.951 -3.636; H 3.521 -2.260 -4.970"}}, {"species": "Ag(iPr-fmd)", "name": "(N,N'-diisopropylformamidinato)silver", "formula": "C7H15AgN2", "spin": "singlet", "spins_tried": ["singlet", "triplet"], "starts_relaxed": {"by the learned potential": 42, "by DFT, until clearly higher": 2}, "in_PBE0-D3(BJ)": {"bonds_to_the_centre": [{"ligand": "iPr-fmd", "count": 1, "binds": "by 2 of its 2 possible donor atoms", "distances_Å": {"Ag–N": [2.267, 2.267]}, "sum_of_those_bonds'_orders": 0.63, "ligand's_intrinsic_charge_e": -0.61}], "angles_degrees": {"N–Ag–N": [60]}, "centre's_charge_e": {"intrinsic": 0.61, "Bader": 0.56}, "dipole_moment_D": 1.56, "highest_filled_level_eV": -5.28, "orbital_gap_eV": 3.18, "zero_point_energy_kJ_per_mol": 563.6, "entropy_at_298_K_J_per_mol_K": 474, "strongest_harmonic_infrared_bands_[cm⁻¹,km/mol]": [[1364, 166], [1626, 980], [3038, 114], [3115, 144], [3127, 124]], "atoms_Å": "Ag 0.000 0.000 0.000; C -1.009 3.875 0.995; C 0.067 3.572 -0.038; C -0.444 3.843 -1.447; N 0.508 2.207 0.085; C 1.759 1.906 0.327; N 2.133 0.653 0.406; C 3.493 0.285 0.697; C 4.060 -0.572 -0.425; C 3.575 -0.447 2.030; H -1.361 4.906 0.913; H -1.863 3.209 0.846; H -0.630 3.715 2.005; H 0.919 4.243 0.150; H -0.789 4.874 -1.555; H 0.340 3.658 -2.183; H -1.281 3.176 -1.672; H 2.499 2.708 0.465; H 4.105 1.197 0.772; H 5.092 -0.868 -0.220; H 3.461 -1.480 -0.537; H 4.034 -0.034 -1.374; H 2.961 -1.351 1.995; H 3.201 0.182 2.839; H 4.602 -0.740 2.262"}}], "notes_on_the_results": {"remarks": ["The dimer is bridged by 2 iPr-fmd."]}, "run_times": ["search over shapes, conformers and spins, with the learned potential OrbMol-v2, 2 runs (25 to 50 atoms): 211 to 734 s each on 4 vCPUs (AMD EPYC, Intel Xeon).", "PBE0-D3(BJ) relaxations and vibrations, in the DFT code (50 atoms): 138 s on one H200.", "single points in four functionals, with PBE0's charges and bond orders, in the DFT code (50 atoms): 496 s on 32 vCPUs (AMD EPYC).", "PBE0-D3(BJ) relaxations and vibrations, in the DFT code (25 atoms): 414 s on 16 vCPUs (AMD EPYC).", "single points in four functionals, with PBE0's charges and bond orders, in the DFT code (25 atoms): 253 s on 16 vCPUs (AMD EPYC).", "PBE0 single points without and with spin–orbit coupling, in the DFT code (50 atoms): 71 s on 16 vCPUs (AMD EPYC).", "PBE0 single points without and with spin–orbit coupling, in the DFT code (25 atoms): 29 s on 8 vCPUs (AMD EPYC)."]}